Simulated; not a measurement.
{"formula": "Rh2MnGe", "space_group": "Fm-3m", "property": "relaxed structure and ground state", "method": {"name": "r²SCAN", "program": "dft", "in_general": "The crystal is relaxed with density functional theory in a plane-wave PAW code, using r²SCAN, a meta-GGA functional, with spin. DFT starts from a learned potential's guess (PET-MAD or PET-OMat) where that lies near the starting structure, and from the starting structure too where the guess goes far. A few collinear magnetic orders are tried wherever a moment survives, and the relaxation keeps the starting symmetry unless such an order lowers it. All this is at 0 K, for perfectly ordered crystals, without zero-point energy, spin–orbit coupling, a Hubbard U or long-range dispersion forces.", "caveats": ["In our tests r²SCAN made most magnetic metals' net moments too large, a few by over half. A weak moment can be several times too large, and even a large one may not be real."]}, "notes": ["In our tests r²SCAN made most magnetic metals' net moments too large, a few by over half. A weak moment can be several times too large, and even a large one may not be real."], "structure": {"cell": {"a": 6.036}, "sites": [["Rh", "8c", 0.25, 0.25, 0.25], ["Mn", "4a", 0, 0, 0], ["Ge", "4b", 0.5, 0.5, 0.5]], "relaxed_in": "r²SCAN", "starting_structure": "a calculated one from the Materials Project", "before_relaxation": {"space_group": "Fm-3m", "cell": {"a": 6.041}, "sites": [["Rh", "8c", 0.25, 0.25, 0.25], ["Mn", "4a", 0, 0, 0], ["Ge", "4b", 0.5, 0.5, 0.5]]}}, "values": {"volume_Å3_per_atom": 13.75, "density_g_per_cm3": 10.07, "formation_energy_eV_per_atom": -0.586, "cohesive_energy_eV_per_atom": 5.08, "band_gap_eV": 0.0, "magnetic_order": "ferromagnetic", "net_spin_moment_μB_per_formula_unit": 5.01, "largest_atomic_spin_moment_μB": 3.87}, "notes_on_the_results": {"notes": ["Relaxed Rh₂MnGe: space group Fm-3m, 4 atoms in the primitive cell, 13.75 Å³ per atom, 10.07 g/cm³", "Neighbours: Rh has 4 Ge at 2.61 Å, 4 Mn at 2.61 Å and 6 Rh at 3.02 Å. Mn has 8 Rh at 2.61 Å and 6 Ge at 3.02 Å. Ge has 8 Rh at 2.61 Å and 6 Mn at 3.02 Å.", "Formation energy: −0.586 eV per atom, from fcc Rh (space group Fm-3m), antiferromagnetic δ-Mn (space group Im-3m, lower in r²SCAN than its usual form) and Ge (space group Fd-3m).", "Magnetism: ferromagnetic, with a net moment of 5.01 μB per formula unit (μ₀M = 1.063 T). The moments within atomic spheres, whose radii are about 0.4 of each atom's shortest bond and so grow with it, are Rh 0.55, Mn 3.87 μB.", "This is the lowest state found from six collinear starts. On the structure relaxed from parallel spins, rougher runs with fewer k-points give the states these energies in meV per Mn, by the share of Mn–Mn pairs that are opposed: parallel, 0; 1/4 at 4.27 Å and half at 6.04 Å, +101; 2/3 at 4.27 Å and 1/3 at 6.04 Å, +131; half at 4.27 Å and all at 6.04 Å, +138. With each relaxed and with the full k-points, the best other state of this shape lies 150 meV per Mn higher. One opposed order ends in a cell of another shape, which differs from this one by a strain of up to 9%, and lies 59 meV per Mn above this state. That isn't a coupling of the spins, and isn't counted as one. An order that turns over less often, as with two layers up and two down, or unevenly, as with one spin in four, lies closer to parallel spins, at +101 meV per Mn in the rougher runs, but isn't counted as the best other state. At least one more order whose period is longer than the shortest in its direction lies closer too, and isn't counted either. The list leaves out further states, from +148 up.", "Band gap (r²SCAN): none, so it is a metal. The density of states at the Fermi level, averaged over about 0.1 eV, is 0.28 per eV per atom. Its spin polarisation is 83%, in favour of the majority spin."]}, "run_times": {"this_calculation": ["r²SCAN single point, 8 runs (spin-polarised): from 4 s (4 atoms, 6×6×6 k-mesh) to 14 s (16 atoms, 128 k-points, light settings) on 4 vCPUs, summing to 70 s.", "r²SCAN relaxation (4 atoms, 9×9×9 k-mesh, spin-polarised, 4 steps): 5 s on 4 vCPUs (AMD EPYC).", "r²SCAN relaxation, 4 runs (spin-polarised): from 6 s (4 atoms, 16×16×16 k-mesh, 5 steps) to 18 s (8 atoms, 384 k-points, 5 steps) on 16 vCPUs, summing to 45 s.", "r²SCAN single point (4 atoms, 8×8×8 k-mesh, spin-polarised, light settings): 4 s on 4 vCPUs (AMD EPYC).", "r²SCAN single point with band energies (4 atoms, 16×16×16 k-mesh, bands at 132 k-points, spin-polarised): 9 s on 4 vCPUs (AMD EPYC).", "Together these used 18 vCPU-minutes."]}}